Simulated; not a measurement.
{"formula": "KAcSnSe3", "space_group": "P2_1/m", "property": "Bader charges", "method": {"name": "r²SCAN+rVV10, with Bader's analysis of the density", "program": "our DFT code", "known_error": "In our tests on over 100 crystals, our DFT code's and VASP's mean charges of an element differed by 0.01 e in the median, and by about 0.3 e at most, in perchlorates, where our DFT code's match a calculation with all the electrons."}, "notes": ["Sites are numbered by element in the order of the structure's list, and are given only where an element's atoms differ by 0.05 e or more.", "A Bader charge is not an oxidation state: in a salt it's usually smaller, and in an alloy it also counts how the atoms share the space.", "Our own script averages the atoms' charges, and gives any maximum of the density on a bond between two like atoms of a non-metal or metalloid to those atoms.", "The values leave out spin–orbit coupling.", "The remaining notes are on the crystal's structure and ground state.", "The gap in r²SCAN+rVV10 is typically 20 to 30% too narrow, by our tests."], "caution": "The crystal's structure or ground state is in some doubt; see the notes after the results.", "structure": {"cell": {"a": 8.531, "b": 4.354, "c": 11.576, "beta": 102.66}, "sites": [["K", "2e", 0.2516, 0.25, 0.2821], ["Ac", "2e", 0.667, 0.25, 0.1491], ["Sn", "2e", 0.1372, 0.25, 0.5592], ["Se", "2e", 0.0668, 0.25, 0.7713], ["Se", "2e", 0.5931, 0.25, 0.8779], ["Se", "2e", 0.6541, 0.25, 0.4179]], "relaxed_in": "r²SCAN+rVV10", "starting_structure": "a calculated one from the Alexandria database"}, "values": {"mean_charges_e": {"K": 0.83, "Ac": 1.99, "Sn": 0.71, "Se": -1.17}, "charges_of_unlike_sites_e": {"Se1": -1.16, "Se2": -1.37, "Se3": -0.99}, "mean_basin_volumes_Å3": {"K": 22.9, "Ac": 26.2, "Sn": 26.5, "Se": 41.9}}, "ground_state": {"method": "r²SCAN+rVV10", "program": "our DFT code", "energy_above_hull_meV_per_atom": 76, "magnetic_order": "none"}, "notes_on_the_results": {"notes": ["The basins leave out 4% of the cell, where the density is under 0.001 electrons per bohr³.", "The remaining notes are on the crystal's structure and ground state.", "The crystal's strongest bonds, judged by their lengths, formed layers before its relaxation, and now form a three-dimensional network."]}, "run_times": {"this_property": ["Our DFT code, r²SCAN+rVV10 single point with Bader charges (12 atoms, 100 k-points): 30 s on 16 vCPUs (Intel Xeon)."]}}